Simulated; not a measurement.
{"formula": "Ca2ZnSi2O7", "space_group": "P-42_1m", "property": "the electronic and static permittivities, Born charges and optical vibrations at Γ", "method": {"name": "the dielectric response, starting from the crystal as relaxed in HSE06", "program": "our DFT code", "run_in": "HSE06", "as_run": ["Our DFT code calculated the response to a field and the vibrations at Γ by perturbation theory in HSE06, for the relaxed crystal. The force constants come from a coarser k-mesh than usual, and are corrected by the change that r²SCAN shows between the two."], "by_quantity": ["birefringence: HSE06, of the electrons alone, at long wavelengths; in size", "refractive index: HSE06, of the electrons alone, at long wavelengths"], "in_general": "Perturbation theory gives the electronic permittivity and, except in most magnets, the Born charges. Where it can't take the ground state's functional, another stands in. Harmonic vibrations give the ions' part. Against measurements, r²SCAN's electronic permittivity was typically 5% off (HSE06's 2%), at worst 31% high or 66% low, and the top frequency 3%. Across 120 crystals, r²SCAN's static permittivity was typically 4% off below 20, and 21% above. Our DFT code gives the electrons' response and force constants. A repeat uses VASP. Our own scripts take slopes where runs give only forces or Berry phases, impose symmetry and sum rules, find the modes, and apply Gonze and Lee's formulas."}, "notes": ["Our DFT code calculated the response to a field and the vibrations at Γ by perturbation theory in HSE06, for the relaxed crystal. The force constants come from a coarser k-mesh than usual, and are corrected by the change that r²SCAN shows between the two."], "values": {"electronic_permittivity": 2.76, "static_permittivity": 11.7, "refractive_index": 1.66, "birefringence": 0.008, "lowest_optical_vibration_at_Γ_in_cm⁻¹": 29, "highest_vibration_at_Γ_without_the_longitudinal_shift_in_cm⁻¹": 1030, "highest_vibration_at_Γ_with_the_longitudinal_shift_in_cm⁻¹": 1101}, "structure": {"cell": {"a": 7.834, "c": 5.011}, "sites": [["Ca", "4e", 0.1695, 0.6695, 0.4978], ["Zn", "2a", 0, 0, 0], ["Si", "4e", 0.3595, 0.8595, 0.0665], ["O", "2c", 0, 0.5, 0.8168], ["O", "4e", 0.3579, 0.8579, 0.7482], ["O", "8f", 0.0824, 0.186, 0.7809]], "relaxed_in": "HSE06", "starting_structure": "a measured one from the Crystallography Open Database"}, "notes_on_the_results": {"notes": ["Electronic permittivity ε∞, with the ions held: 2.76 in the plane of a and b and 2.74 along c, with a mean of 2.76. Well below the gap and above the vibrations, the mean gives a refractive index of 1.660, and the birefringence is 0.008, with the lower index for a field along c.", "Born charges in e, as means over directions: Ca +2.43 (principal values +2.18, +2.39 and +2.71), Zn +2.03 (principal values +1.65, +2.21 and +2.21), Si +2.89, O1 −1.92 (principal values −2.87, −1.52 and −1.36), O2 −1.76 (principal values −2.21, −1.61 and −1.45), O3 −1.80 (principal values −2.22, −1.69 and −1.50).", "Static permittivity, with the ions free and the cell held: 13.8 in the plane of a and b and 7.45 along c, with a mean of 11.7. Of the 8.94 that the ions add to the mean, 4.65 comes from the vibration at 116 cm⁻¹ (kinetic energy 45% Ca, 36% O and 12% Zn). The lowest vibration that adds 0.1 or more is at 62 cm⁻¹ (51% O, 27% Ca and 14% Zn), and adds 0.40. The polar vibrations' mean frequency, weighted by what each adds and taken over inverse squares, is 131 cm⁻¹.", "Optical vibrations at Γ, without the longitudinal shift, run from 29 to 1030 cm⁻¹, and number 69. The lowest one's kinetic energy is 49% Ca and 47% O, and the highest one's 71% O and 29% Si. With the field that a long polar wave brings, the highest frequency in any direction is 1101 cm⁻¹, and that vibration's kinetic energy is 52% O and 48% Si."]}, "run_times": {"this_calculation": ["Our DFT code, HSE06 DFPT Γ-point phonons with their ground state (24 atoms, 16 k-points): 5.5 min on 16 vCPUs (AMD EPYC).", "Our DFT code, r²SCAN DFPT Γ-point phonons with their ground state, 2 runs (24 atoms): 20 s (16 k-points) and 68 s (45 k-points) on 16 vCPUs.", "Our DFT code, HSE06 single point (24 atoms, 8 k-points): 16 s on 16 vCPUs (Intel Xeon).", "Our DFT code, HSE06 DFPT permittivity and Born charges with their ground state (24 atoms, 8 k-points): 3.2 min on 16 vCPUs (Intel Xeon).", "Together these used 2.8 vCPU-hours."]}}